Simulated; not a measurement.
{"fragment": "Mo(CH2CHCH2)4", "formula": "MoC12H20", "covered_by": "O*, 16 in the cell, or 9.1 a nm²", "face": "Mo(110)", "about": "Part of a network of reactions for the thermal atomic layer deposition of Mo on itself. The slab was cut from the crystal at rev-vdW-DF2's lattice (a = 3.149 Å), and is 6.7 Å thick, with its lowest 50% of atoms held. In rev-vdW-DF2's tests of this slab with Cl, CO and an adatom, a finer k-mesh than the energies' moved an energy of adsorption by up to 0.03 eV (1.5%), a wider cell (where the site was the same) by 0.02 eV (0.8%), and more held layers by 0.02 eV (0.9%), where the percentages are of those energies' mean size. ", "method": "Plane-wave PAW DFT in our DFT code. rev-vdW-DF2 made the structures and vibrations, from starts that learned potentials proposed, and r²SCAN+rVV10, optB88-vdW and RPBE are single points on those structures. optB88-vdW is close kin to rev-vdW-DF2, so their agreement shows little. RPBE has no dispersion, so it binds large fragments too weakly, to the slab and to each other. A star marks what is adsorbed. Energies are electronic, with no zero-point energy unless they say so. PET-MAD ran with D3 dispersion. The slab is Mo100, with its lowest 50 atoms held, in a cell of 1.75 nm² by 27.5 Å, with a dipole correction. Its k-mesh is 2×2 shifted for structures and 3×3 for energies, which are extrapolated from a Gaussian smearing of 0.2 eV. Each energy had a search for lower electronic states. rev-vdW-DF2's also tested for a magnet, and the other methods have spin only where it found one. In a bond or a structure the slab's atoms are marked (s) and the layer's (l), and z is from the slab's highest atom under the layer alone. Atoms count as bonded within 1.22 times the sum of their covalent radii plus 0.1 Å, and hollows of different stacking aren't told apart. Wavenumbers are with the slab held still, so by the reduced mass the stretch of a bond to one of its atoms is too low, by up to about half where that atom is much the lighter. The layer is held still too, so the stretch of a heavy atom's bond to one of its light atoms can be several times too low. The layer's copies are spectators, and whatever the equation names is added to them. Every structure has that same count, which stay whole on the slab but are arranged anew, and its energy is taken against the layer alone, as its own search arranged it, which needn't be the lowest way. What is added can squeeze the spectators into the rest of a small cell, which can cost more than on a wide face at this coverage. Only a metal atom that is added, bare or in a complex, may bond to spectators, and not if one of its ligands is their like. Any other bond to one counts as another species, and so as another step. Whether such a layer would form, or last at a process's temperature, isn't tested here.", "the_layer_alone_in_rev-vdW-DF2": {"copies_by_their_bonds": {"O to 3 Mo": 15, "O to 4 Mo": 1}}, "known_errors": ["Against 9 binding energies of H, O and small molecules on Ru, Rh and Ir, derived from measurements, the mean absolute error was 0.33 eV (29% of the mean size) in rev-vdW-DF2, 0.49 (43%) in r²SCAN+rVV10, 0.33 (29%) in optB88-vdW and 0.29 (25%) in RPBE. In rev-vdW-DF2, all of them were too strong. RPBE's error is mostly that of NH₃ and two alkanes, which it binds too weakly or not at all. In rev-vdW-DF2, 7 differences between them of over 0.2 eV (0.61 on average) were 25% off, and 100% had the right sign. So rev-vdW-DF2 missed our pass mark (0.2 eV and 25%, with differences under 50% off and 85% right in sign). Trends between faces are barely tested. No measured case had a halogen, a precursor or a large ligand, or was on Mo or a compound.", "In all 26 whole reactions that were checked against tabulated enthalpies (of metal halides, carbonyls and RuO₄), all four methods put the way from the gaseous precursor to the film too far uphill, by a mean 1.6 to 1.9 eV a molecule (47% to 57% of the mean size). Their spread doesn't show this error, and how it's shared among the steps is unknown.", "That check is of clean faces. Among spectators only two values were checked, water's binding among O on Ru and CO's barrier to burning among O on Rh (with 0.44 of a layer, against the measured 0.5), and the mean absolute error was 0.18 eV (20% of the mean size) in rev-vdW-DF2, 0.33 (37%) in r²SCAN+rVV10, 0.18 (21%) in optB88-vdW and 0.27 (30%) in RPBE. These are too few for a pass.", "A lower arrangement may exist. A fragment that is no step's reactant has seldom had such a start.", "Of 161 random states and tops on covered faces, a search twice as long from another seed found one lower by over 0.1 eV for 29 (18%), by 1.12 eV at most, and only a higher one for 25. It found one for 1 of the 2 that had none.", "In 14 random cases with no spin in the narrower cells, VASP's r²SCAN+rVV10 gave the saddles' heights over their two ends within 0.008 eV of this program's on average (1.0% of their mean size), and 0.04 eV at worst."], "search": "The learned potential PET-MAD relaxed 56 starts, and then 32 changes to the lowest. The starts brought the free molecule down onto the layer or into a hole in it, or took its poses from the clean face, so a lower form may lie behind a barrier. Some were set aside, as it broke up (1 start). Another learned potential relaxed the lowest again. DFT relaxed 5 of the proposed structures.", "reaction": "Mo(CH2CHCH2)4(g) → Mo(CH2CHCH2)4*", "its_energy_eV": {"covered": {"rev-vdW-DF2": -1.39, "r²SCAN+rVV10": -1.75, "optB88-vdW": -1.39, "RPBE": 0.49, "range": "2.24 eV, 178% of their mean size (0.36 eV without RPBE)", "signs": "differ, but only by RPBE's"}, "clean": {"rev-vdW-DF2": -2.42, "r²SCAN+rVV10": -2.95, "optB88-vdW": -2.16, "RPBE": -0.26}}, "rise_from_the_clean_face_eV": {"rev-vdW-DF2": 1.03, "r²SCAN+rVV10": 1.19, "optB88-vdW": 0.77, "RPBE": 0.75, "range": "0.44 eV, 47% of their mean size (0.42 eV without RPBE)", "signs": "agree"}, "in_rev-vdW-DF2": {"bonded": "C to 2 Mo; C to 1 Mo; C to 3 Mo", "bonded_on_the_clean_face": "C to 3 Mo (×3); C to 1 Mo (×2); H to 1 Mo (×3); C to 2 Mo", "bonds_to_the_slab_Å": {"C10–Mo(s)": [2.35, 2.41], "C13–Mo(s)": [2.29], "C15–Mo(s)": [2.3, 2.56, 2.63]}, "own_bonds_Å": {"Mo1–C2": 2.33, "Mo1–C5": 2.3, "C2–C5": 1.4, "Mo1–C7": 2.29, "C5–C7": 1.42, "Mo1–C13": 2.27, "C10–C13": 1.49, "Mo1–C15": 2.58, "C13–C15": 1.49, "Mo1–C18": 2.37, "Mo1–C21": 2.27, "C18–C21": 1.4, "Mo1–C23": 2.29, "C21–C23": 1.42, "Mo1–C26": 2.37, "Mo1–C29": 2.3, "C26–C29": 1.4, "Mo1–C31": 2.31, "C29–C31": 1.42}, "bader_charge_e": -0.45, "bader_charges_e": {"Mo1": 1.38, "C2": -0.18, "C5": -0.08, "C7": -0.2, "C10": -0.36, "C13": -0.29, "C15": -0.46, "C18": -0.16, "C21": -0.09, "C23": -0.17, "C26": -0.15, "C29": -0.11, "C31": -0.17}, "work_function_eV": {"the_layer_alone": 5.62, "with_it": 4.72}, "wavenumbers_cm-1": "32 40 52 74 84 107 159 168 179 194 204 243 251 269 281 294 310 324 343 357 365 380 393 398 409 420 440 518 532 554 567 602 644 693 738 746 754 768 770 784 877 880 889 893 904 913 916 918 927 946 951 965 970 993 1007 1010 1014 1030 1045 1119 1170 1193 1202 1206 1221 1223 1247 1272 1304 1325 1391 1392 1402 1454 1460 1469 1495 1499 1507 2821 2834 2907 2918 2924 2962 3017 3019 3022 3040 3040 3048 3058 3067 3075 3097 3114 3117 3126 3139", "to_the_nearest_spectators_Å": ["H17–O(l) 2.19", "H16–O(l) 2.25", "H8–O(l) 2.70"], "structure_Å": "Mo1 0.00 0.00 4.23; C2 -0.79 2.18 4.49; H3 -1.37 2.45 5.37; H4 -1.31 2.35 3.54; C5 0.61 2.19 4.55; H6 1.09 2.40 5.51; C7 1.38 1.67 3.47; H8 1.09 1.94 2.44; H9 2.46 1.57 3.60; C10 0.44 -2.27 1.74; H11 -0.52 -2.75 2.04; H12 1.26 -2.86 2.20; C13 0.52 -0.85 2.18; H14 1.53 -0.41 2.13; C15 -0.60 0.03 1.71; H16 -1.59 -0.41 1.94; H17 -0.57 1.08 2.04; C18 1.98 -1.13 4.88; H19 2.87 -0.97 4.27; H20 1.68 -2.17 5.02; C21 1.63 -0.14 5.81; H22 2.26 0.75 5.85; C23 0.37 -0.13 6.48; H24 -0.04 -1.04 6.92; H25 0.13 0.78 7.04; C26 -0.77 -2.19 4.71; H27 -0.41 -3.03 4.10; H28 -0.63 -2.34 5.78; C29 -1.82 -1.41 4.22; H30 -2.23 -1.63 3.22; C31 -2.21 -0.21 4.86; H32 -2.22 -0.14 5.95; H33 -2.96 0.42 4.36; Mo(s) 0.59 -0.72 -0.10; Mo(s) 1.41 -3.23 -0.17; Mo(s) -2.12 -0.70 -0.20; Mo(s) -0.34 1.80 -0.21; O(l) -1.60 2.75 1.06; O(l) -3.53 0.22 0.98; O(l) 2.74 3.54 1.03"}, "notes": ["Mo(CH2CHCH2)4* is bound differently on the clean face (C to 3 Mo (×3); C to 1 Mo (×2); H to 1 Mo (×3); C to 2 Mo), so the two faces' values are of unlike states."], "run_times": ["a search for a fragment's layers with the learned potential PET-MAD (137 atoms): 3,365 s on 16 vCPUs (AMD EPYC).", "anneals by molecular dynamics, and relaxations with a learned potential, and not DFT (116 atoms): 121 s on one shared H100.", "relaxations with a learned potential, and not DFT, 2 runs (116 to 149 atoms): 2 to 3 s each on one shared H100.", "rev-vdW-DF2 relaxation of a slab in our DFT code, 9 runs (116 to 149 atoms): 97 to 2,705 s each on 16 vCPUs (AMD EPYC, Intel Xeon).", "rev-vdW-DF2 single point on a slab in our DFT code, with a search for lower electronic states, 2 runs (116 atoms): 69 to 389 s each on 16 vCPUs (AMD EPYC).", "a search for a fragment's poses with the learned potential PET-MAD (133 atoms): 1,931 s on 16 vCPUs (AMD EPYC).", "a search for a fragment's poses among spectators with the learned potential PET-MAD (149 atoms): 751 s on 16 vCPUs (Intel Xeon).", "a run of our DFT code that needed more memory, 2 runs (116 to 149 atoms): 295 to 351 s each on 16 vCPUs (AMD EPYC, Intel Xeon).", "rev-vdW-DF2 single point on a slab in our DFT code, with a search for lower electronic states, 2 runs (116 to 149 atoms): 346 to 720 s each on 32 vCPUs (AMD EPYC, Intel Xeon).", "r²SCAN+rVV10 single point on a slab in our DFT code, with a search for lower electronic states, 2 runs (116 to 149 atoms): 479 to 581 s each on 16 vCPUs (AMD EPYC).", "optB88-vdW single point on a slab in our DFT code, with a search for lower electronic states, 2 runs (116 to 149 atoms): 127 to 150 s each on 16 vCPUs (AMD EPYC).", "RPBE single point on a slab in our DFT code, with a search for lower electronic states, 2 runs (116 to 149 atoms): 114 to 124 s each on 16 vCPUs (AMD EPYC).", "rev-vdW-DF2 force constants of an adsorbate by finite differences in our DFT code, 6 runs (149 atoms): 1,380 to 2,163 s each on 16 vCPUs (AMD EPYC)."]}